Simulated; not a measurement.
{"formula": "NiIrSb6", "space_group": "C2/m", "property": "relaxed structure and formation energy", "method": {"name": "r²SCAN+rVV10", "program": "dft"}, "notes": ["A learned potential took the relaxation's first steps, and DFT finished it. No distortion of lower symmetry was looked for, except any that an order of spins or orbitals brings, so the crystal may be unstable against one.", "The values with spin–orbit coupling rest on a further run, with no atom moved. All the others leave it out.", "The hull is built from a list of measured and predicted phases of these elements, in the same method. Most of those were relaxed by a learned potential and then loosely by DFT, which in a few left the potential's cell as it was.", "In our tests the cohesive energies of 22 transition metals missed by 0.4 eV per atom on average, and a compound carries its elements' errors in proportion.", "The states at the Fermi level are averaged over about 0.1 eV.", "A label such as Sb1 counts that element's sites, in the structure's order.", "The formation energy is relative to ferromagnetic fcc Ni, fcc Ir and rhombohedral Sb.", "Our list of phases has no other structure of this formula, so none was compared."], "structure": {"cell": {"a": 13.027, "b": 9.243, "c": 9.222, "beta": 134.91}, "sites": [["Ni", "4e", 0.25, 0.25, 0], ["Ir", "4f", 0.25, 0.25, 0.5], ["Sb", "4i", 0.1586, 0, 0.5072], ["Sb", "4i", 0.1636, 0, 0.8229], ["Sb", "8j", 0.0045, 0.3443, 0.6662], ["Sb", "8j", 0.156, 0.1618, 0.1519]], "relaxed_in": "r²SCAN+rVV10", "before_relaxation": {"source": "a calculated one from the Alexandria database", "space_group": "C2/m", "cell": {"a": 13.188, "b": 9.341, "c": 9.328, "beta": 134.97}, "sites": [["Ni", "4e", 0.25, 0.25, 0], ["Ir", "4f", 0.25, 0.25, 0.5], ["Sb", "4i", 0.1587, 0, 0.5069], ["Sb", "4i", 0.1632, 0, 0.824], ["Sb", "8j", 0.0041, 0.3435, 0.6655], ["Sb", "8j", 0.1568, 0.1616, 0.1529]]}}, "values": {"formation_energy_eV_per_atom": -0.235, "energy_above_hull_meV_per_atom": 36, "cohesive_energy_eV_per_atom": 3.89, "band_gap_eV": 0.0, "states_at_fermi_level_per_eV_per_atom": 0.39, "unenhanced_sommerfeld_coefficient_mJ_per_K2_per_mol_of_atoms": 0.91, "density_g_per_cm3": 8.29, "volume_Å3_per_atom": 24.58, "magnetic_order": "none", "formation_energy_with_spin_orbit_eV_per_atom": -0.228, "band_gap_with_spin_orbit_eV": 0.0, "states_at_fermi_level_with_spin_orbit_per_eV_per_atom": 0.39, "dimensions_of_bonding": 3, "is_polar": false, "nearest_neighbours_Å": {"Ni–Sb": 2.56, "Ir–Sb": 2.62}, "neighbours": {"Ni": "6 Sb (4 at 2.56 and 2 at 2.58 Å) [octahedron, angles 84 to 96°]", "Ir": "6 Sb (2 at 2.62 and 4 at 2.63 Å) [octahedron, angles 84 to 96°]", "Sb1": "2 Ir at 2.62 Å and 2 Sb at 2.87 and 2.97 Å", "Sb2": "2 Ni at 2.58 Å (127° apart) and 2 Sb at 2.87 and 2.97 Å", "Sb3": "1 Ni at 2.56 Å, 1 Ir at 2.63 Å and 2 Sb at 2.88 and 2.98 Å", "Sb4": "1 Ni at 2.56 Å, 1 Ir at 2.63 Å and 2 Sb at 2.88 and 2.99 Å"}, "lowest_mixture_of_other_formulas": [{"formula": "IrSb3", "space_group": "Im-3", "share_of_atoms": 0.5, "formation_energy_eV_per_atom": -0.386, "structure_is_from": "the Materials Project"}, {"formula": "NiSb2", "space_group": "Pnnm", "share_of_atoms": 0.375, "formation_energy_eV_per_atom": -0.207, "structure_is_from": "the Materials Project"}, {"formula": "Sb", "share_of_atoms": 0.125}], "energy_above_that_mixture_meV_per_atom": 36}, "notes_on_the_results": {"notes": ["The relaxed crystal is itself among the listed phases, one from Alexandria.", "No lower state came from starting with parallel or opposed spins."], "on_the_method": {"known_error": "On compounds with a large volume per atom in our tests, it missed measured formation enthalpies by 0.06 eV per atom and volumes by 1.7% on average. Its competing phases and elements may have used any of our builds. Put on one zero, their energies agreed within 0.13 meV per atom in nine of ten, but about one magnetic run in fifty ended in another state."}}, "run_times": {"relaxation_and_ground_state": ["The learned potential PET-OMat, first guess at the structure, which DFT may not use (16 atoms): 11 s on 4 vCPUs (AMD EPYC).", "r²SCAN+rVV10 single point, 13 runs: from 11 s (16 atoms, 100 k-points, light settings) to 53 s (32 atoms, 50 k-points, spin-polarised, light settings) on 16 vCPUs (Intel Xeon), summing to 5.9 min.", "r²SCAN+rVV10 relaxation (16 atoms, 105 k-points, 5 steps): 35 s on 16 vCPUs (Intel Xeon).", "r²SCAN+rVV10 single point with band energies (16 atoms, 108 k-points, bands at 171 k-points): 51 s on 16 vCPUs (Intel Xeon).", "r²SCAN+rVV10 single point with density of states (16 atoms, 60 k-points, 480-point k-mesh for the density of states): 39 s on 16 vCPUs (Intel Xeon).", "r²SCAN+rVV10+SOC single point with density of states (16 atoms, 60 k-points, 480-point k-mesh for the density of states): 2.1 min on 16 vCPUs (Intel Xeon).", "Together these used 2.7 vCPU-hours."]}}